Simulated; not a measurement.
{"formula": "Ga7AlAs8", "space_group": "F-43m", "property": "a dopant's or impurity's charge states, levels and formation energy", "of": {"defect": "interstitial N"}, "series": ["Guests between the atoms in Ga7AlAs8 (F-43m)", "N between the atoms in different crystals"], "results": {"r²SCAN": {"method": {"name": "r²SCAN supercell at one k-point, searched from several starting structures in PBEsol, corrected for its size, and set against HSE06's band edges, with the energies of the states that are stable or nearly so from a larger supercell of 128 atoms at four k-points", "program": "VASP 6.6.1 for the supercells and the alignment of the band edges, and our DFT code for the host's permittivities, gap in HSE06 and competing phases, with our own scripts for the search, the relaxations and the size correction", "known_error": "As it's run here, against 10 measured levels of interstitials (all in Si or Ge), this method was 0.08 eV off on average, or 7% of the gap (18% at worst), where guessing mid-gap is 27% off. Any that it didn't find in the gap (2) count as at its edge. That passed our mark. The tests of the method as it's run here weren't blind: the calculation, and our rules for which values count, were refined after results on those cases had been seen, though nothing was fitted to them. Localised holes have come out as much as 0.8 eV too deep, which for Zn in Ga₂O₃ was 108% of the measured depth. Formation energies were checked only for 8 interstitial 3d metals in Si, and were 0.43 eV (16%) from measured ones on average, and mostly too low.", "formation_energies": "They are VASP's, all raised by 0.10 eV, which is our DFT code's difference from it on single points at a charge of −1, each with its own elements. That is because VASP's PAW files here are lighter."}, "values": {"host_band_gap_in_HSE06_eV": 1.48, "stable_charges": [1, 0, -1], "transition_levels": [{"charges": "+1/0", "above_valence_band_eV": null, "below_conduction_band_eV": null}, {"charges": "0/-1", "rests_on": "the carrier's orbital in the distorted cell without it, which avoids self-interaction", "above_valence_band_eV": 0.77, "below_conduction_band_eV": 0.72}], "formation_energy_with_fermi_level_at_valence_band_top_eV": {"+2": 4.87, "+1": 4.28, "0": 4.3, "-1": 5.07, "-3": 8.64}, "formation_energy_with_fermi_level_in_mid_gap_eV": 4.3, "growth_for_these_energies": {"favours_the_defect": "most", "chemical_potentials_from_elements_at_0_K_eV": {"N": -2.01}, "in_equilibrium_with": ["elemental As", "solid AlAs from the Materials Project", "solid AlN from the Materials Project"]}, "unpaired_electrons": {"+1": 0, "0": 1, "-1": 0}}, "bader_charges": {"method": "Bader's partition of r²SCAN's density in our DFT code, on VASP's structures and spins, in units of e. They are usually much smaller than formal charges.", "by_the_cell's_charge": {"+1": {"guest": -1.75, "nearest_neighbours": [{"element": "Ga", "count": 1, "mean_charge": 1.01, "in_the_perfect_crystal": 0.77}, {"element": "Al", "count": 1, "mean_charge": 2.24, "in_the_perfect_crystal": 2.1}, {"element": "As", "count": 1, "mean_charge": 0.34, "in_the_perfect_crystal": -1.11}]}, "−1": {"guest": -1.74, "nearest_neighbours": [{"element": "Ga", "count": 1, "mean_charge": 1.07, "in_the_perfect_crystal": 0.77}, {"element": "Al", "count": 1, "mean_charge": 2.26, "in_the_perfect_crystal": 2.1}, {"element": "As", "count": 1, "in_the_perfect_crystal": -1.11}]}}}, "second_code": {"method": "Our DFT code repeated the stable states in r²SCAN as single points on VASP's structures and spins, with its own PAW files and its own energies of the elements. It then searched each for a lower electronic state, with the spin free and the atoms held. The structures, the band edges, any change in a larger supercell and any hydrogen-like estimate are taken from the first calculation, so those aren't checked. For a localised carrier only the closed shell at its structure was repeated, since its energy is taken from that.", "levels_above_valence_band": {"(0/−1)": {"VASP_eV": 0.77, "dft_eV": 0.75, "difference_as_percent_of_the_gap": -0.7}}, "formation_energy_from_the_elements_in_mid_gap": {"VASP_eV": 2.19, "dft_eV": 2.29, "difference_as_percent": 4.7}, "search_by_charge": {"+1": "It found no state more than 0.05 eV lower.", "−1": "It found no state more than 0.05 eV lower."}}}, "HSE06": {"method": {"name": "HSE06 supercell at one k-point, with the atoms relaxed from where r²SCAN left them after a search in PBEsol, and corrected for its size, with r²SCAN's changes of energy in a larger supercell of 128 atoms at four k-points", "program": "Our DFT code, after the semilocal runs in VASP 6.6.1, with our own scripts for the search, the relaxations and the size correction", "known_error": "As it's run here, against 9 measured levels of interstitials (all in Si or Ge), this method was 0.13 eV off on average, or 12% of the gap (28% at worst), where guessing mid-gap is 26% off. Any that it didn't find in the gap (2) count as at its edge. That missed our pass mark, since it lacked over a fifth of the levels. It gave no value for 1 more. The tests of the method as it's run here weren't blind: the calculation, and our rules for which values count, were refined after results on those cases had been seen, though nothing was fitted to them. It usually binds a localised hole less deeply than the study in r²SCAN does."}, "values": {"host_band_gap_eV": 1.48, "stable_charges": [0, -1], "transition_levels": [{"charges": "0/-1", "above_valence_band_eV": 1.07, "below_conduction_band_eV": 0.41}]}}, "DD-RSH-CAM": {"method": {"name": "DD-RSH-CAM supercell at one k-point, with the atoms relaxed from where r²SCAN left them after a search in PBEsol, and corrected for its size, with r²SCAN's changes of energy in a larger supercell of 128 atoms at four k-points", "program": "Our DFT code, after the semilocal runs in VASP 6.6.1, with our own scripts for the search, the relaxations and the size correction", "known_error": "As it's run here, against 9 measured levels of interstitials (all in Si or Ge), this method was 0.23 eV off on average, or 20% of the gap (54% at worst), and mostly too high, where guessing mid-gap is 26% off. Any that it didn't find in the gap (2) count as at its edge. That missed our pass mark, since it lacked over a fifth of the levels. It gave no value for 1 more. The tests of the method as it's run here weren't blind: the calculation, and our rules for which values count, were refined after results on those cases had been seen, though nothing was fitted to them. Localised holes have come out over 1 eV too deep, which for Li in MgO is over 150% of the measured depth."}, "values": {"host_band_gap_eV": 1.71, "stable_charges": [0, -1], "transition_levels": [{"charges": "0/-1", "above_valence_band_eV": 1.13, "below_conduction_band_eV": 0.58}]}}}, "formation_energy_from_the_elements_in_mid_gap": {"about": "The guest comes from its element at 0 K, and any atom that it replaces returns to its own, so no compound limits their chemical potentials. The Fermi level is in the middle of HSE06's gap, and each method has its own lowest charge there. The elements have r²SCAN's structures and magnetic orders in each method, but for weak moments and moves worth under 0.05 eV, and any change that r²SCAN found in a larger supercell is added in each. Unless it's noted otherwise, the r²SCAN and rev-vdW-DF2 values are VASP's, shifted by our DFT code's difference from it on single points in r²SCAN. The HSE06 value comes from the same code and supercells as its levels, with no dispersion forces. The rev-vdW-DF2 value comes from single points in VASP on r²SCAN's structures and spins, at each charge within 0.5 eV of the lowest in r²SCAN. HSE06's and rev-vdW-DF2's formation energies haven't been checked against measurements.", "r²SCAN": {"program": "VASP, shifted towards our DFT code", "charge": 0, "energy_eV": 2.29}, "HSE06": {"program": "our DFT code", "charge": 0, "energy_eV": 2.27, "by_charge_with_fermi_level_at_valence_band_top_eV": {"0": 2.27, "−1": 3.34}}, "rev-vdW-DF2": {"no_value": "In r²SCAN the state in mid-gap has a localised carrier that this functional isn't expected to hold, so it wasn't run."}, "agreement": {"on_the_sign": "they agree", "spread_eV": 0.02, "spread_as_percent_of_the_mean_size": 1}}, "explaining_quantities": {"about": "These are for the first supercell, and the charges that came out stable, except those whose energy is only an estimate. Each functional relaxes from the last one's structure, and stops once it's predicted to gain under 8 meV more (16 in r²SCAN, after its first step), so distances may be a few hundredths of an Å off its own minimum, or still the last one's. One k-point can split bonds that should be equal, by as much as 6% for a soft centre in a narrow gap, and so a splitting of that size doesn't show a real distortion. A guest's move off its site may be false too. Orbitals are Kohn–Sham ones at the supercell's one k-point, which misses the band edges, and count from that functional's own valence-band top with no correction for the cell's charge, so they aren't transition levels. The nearest atoms needn't all be bonded.", "host_band_edges_on_r²SCAN's_structure_with_the_mean_potentials_aligned": {"r²SCAN": {"valence_band_top_eV": 0.0, "conduction_band_bottom_eV": 1.06}, "HSE06": {"valence_band_top_eV": -0.17, "conduction_band_bottom_eV": 1.31}}, "host_static_permittivity_in_r²SCAN_principal_values": [13.1, 13.1, 13.1], "r²SCAN": {"moments_and_shares": "within VASP's atomic spheres", "by_charge": {"+1": {"nearest_atoms_Å": {"As": [1.78, 3.4], "Al": [1.83], "Ga": [1.96]}, "largest_move_of_a_host_atom_Å": 0.73, "the_cell's_moment_μB": 0, "highest_filled_orbital": {"percent_on_the_guest": 3}, "lowest_empty_orbital": {"eV": 0.16, "percent_on_the_guest": 8}}, "0": {"nearest_atoms_Å": {"As": [1.85, 3.29], "Al": [1.92], "Ga": [1.93]}, "largest_move_of_a_host_atom_Å": 0.76, "percent_of_the_trapped_carrier_on_the_guest": 31}, "-1": {"nearest_atoms_Å": {"Al": [1.83], "Ga": [1.86], "As": [1.87, 3.31]}, "largest_move_of_a_host_atom_Å": 0.75, "the_cell's_moment_μB": 0, "highest_filled_orbital": {"eV": 0.16, "percent_on_the_guest": 12}, "lowest_empty_orbital": {"eV": 1.62, "percent_on_the_guest": 0}}}}, "HSE06": {"moments_and_shares": "Hirshfeld's and Voronoi's, in our DFT code", "by_charge": {"0": {"nearest_atoms_Å": {"As": [1.81, 3.37], "Al": [1.82], "Ga": [1.9]}, "largest_move_of_a_host_atom_Å": 0.74, "the_cell's_moment_μB": 1, "moment_on_the_guest_μB": 0.07, "highest_filled_orbital": {"eV": -0.1, "percent_on_the_guest": 4}, "lowest_empty_orbital": {"eV": 1.21, "percent_on_the_guest": 6}}, "-1": {"nearest_atoms_Å": {"Al": [1.82], "Ga": [1.85], "As": [1.87, 3.31]}, "largest_move_of_a_host_atom_Å": 0.74, "the_cell's_moment_μB": 0, "highest_filled_orbital": {"eV": 0.1, "percent_on_the_guest": 9}, "lowest_empty_orbital": {"eV": 2.04, "percent_on_the_guest": 0}}}}, "DD-RSH-CAM": {"moments_and_shares": "Hirshfeld's and Voronoi's, in our DFT code", "by_charge": {"0": {"nearest_atoms_Å": {"As": [1.8, 3.37], "Al": [1.82], "Ga": [1.9]}, "largest_move_of_a_host_atom_Å": 0.73, "the_cell's_moment_μB": 1, "moment_on_the_guest_μB": 0.08, "highest_filled_orbital": {"eV": -0.07, "percent_on_the_guest": 4}, "lowest_empty_orbital": {"eV": 1.24, "percent_on_the_guest": 6}}, "-1": {"nearest_atoms_Å": {"Al": [1.82], "Ga": [1.85], "As": [1.86, 3.31]}, "largest_move_of_a_host_atom_Å": 0.73, "the_cell's_moment_μB": 0, "highest_filled_orbital": {"eV": 0.13, "percent_on_the_guest": 8}, "lowest_empty_orbital": {"eV": 2.14, "percent_on_the_guest": 0}}}}}, "structure": {"host": {"relaxed_in": "r²SCAN", "relaxed_by": "our DFT code", "cell": {"a": 11.34}, "sites": [["Ga", "4a", 0, 0, 0], ["Ga", "24g", 0.0002, 0.25, 0.25], ["Al", "4b", 0.5, 0.5, 0.5], ["As", "16e", 0.3751, 0.3751, 0.3751], ["As", "16e", 0.875, 0.875, 0.875]], "starting_structure": "an ordered model of a disordered alloy, made by putting other elements into a structure from the Materials Project or the Crystallography Open Database and relaxing it with the learned potential PET-OMat"}, "defect_in_r²SCAN": {"supercell_vectors_Å": [[0.0, 11.34, 0.0], [-11.34, 0.0, 0.0], [0.0, 0.0, 11.34]], "the_16_nearest_atoms_from_the_guest_by_charge_Å": {"+1": [["As", -0.02, -1.78, 0.01], ["Al", -1.22, 0.59, -1.24], ["Ga", 1.31, 0.61, 1.32], ["As", -2.86, 1.84, 0.04], ["As", 0.04, 1.84, -2.88], ["As", 2.88, 1.85, -0.05], ["As", -0.05, 1.85, 2.88], ["Ga", 1.55, -2.69, -1.6], ["Ga", -1.56, -2.69, 1.63], ["Ga", -1.46, 3.26, 1.45], ["Ga", 1.46, 3.25, -1.48], ["As", -2.67, -0.99, -2.69], ["As", 2.72, -1.01, 2.73], ["As", 2.84, -1.04, -2.84], ["As", -2.85, -1.05, 2.85], ["Ga", -4.25, 0.37, 1.41]], "0": [["As", -0.38, 1.76, 0.45], ["Al", -1.34, -0.38, 1.32], ["Ga", 1.37, -0.5, -1.27], ["As", -0.07, -1.74, -2.79], ["As", 2.87, -1.77, 0.13], ["As", -0.04, -1.69, 2.94], ["As", -2.93, -1.71, 0.06], ["Ga", -1.58, 2.77, -1.45], ["Ga", 1.51, 2.8, 1.53], ["Ga", -1.5, -3.11, -1.35], ["Ga", 1.39, -3.11, 1.54], ["As", 2.68, 1.12, -2.63], ["As", -2.88, 1.17, -2.75], ["As", -2.83, 1.03, 2.88], ["As", 2.78, 1.18, 2.88], ["Ga", -1.45, -0.26, -4.17]], "-1": [["Al", -1.26, -0.36, 1.27], ["Ga", 1.28, -0.43, -1.27], ["As", -0.39, 1.79, 0.4], ["As", -0.07, -1.71, -2.83], ["As", 2.84, -1.71, 0.09], ["As", -2.91, -1.68, 0.05], ["As", -0.03, -1.67, 2.93], ["Ga", -1.51, 2.8, -1.43], ["Ga", 1.45, 2.8, 1.51], ["Ga", 1.39, -3.08, 1.51], ["Ga", -1.51, -3.08, -1.39], ["As", 2.67, 1.15, -2.65], ["As", -2.82, 1.07, 2.83], ["As", -2.86, 1.21, -2.75], ["As", 2.77, 1.22, 2.87], ["Ga", -1.46, -0.22, -4.19]]}}}, "notes": {"on all the methods": ["Charges from +3 to −3 were calculated, in a supercell of 64 atoms whose images lie 11.3 Å apart. There, at one mean-value k-point, away from Γ, VASP relaxed 183 defect structures with PBEsol, and then, with r²SCAN, the best at each charge that the defect held. A relaxation stops, often at its first step in the second functional, once it is predicted to gain under 4 meV more in the first or 8 meV in the second (16 after its first step), and that gain is counted. One that runs out of steps may have up to 50 meV left. The size correction (after Kumagai and Oba) uses a static permittivity of 13.1. Of the structures in PBEsol, 96 began from random places, at charges of +2, +1, 0 and −1, and five of these came to no usable end. An earlier best structure at each such charge was also relaxed further in PBEsol, towards a tolerance of 0.2 meV. Where PBEsol left other forms near the best there, the lowest few were relaxed in r²SCAN too. Last, five in PBEsol began from the best structure of a nearby charge. That stage, with its finds carried to nearby charges, lowered the first supercell's own state by 0.19 eV at +1 and 0.05 eV at 0. Since the first supercell's size can decide between close structures, one more of them, at a charge of −1, was relaxed in r²SCAN in a larger one too. No clearly lower state came of that.", "Only its likeliest places and some random ones were calculated, so a lower one may have been missed.", "A guest that takes a host atom's site, and leaves that atom between the others, can count as this defect too, but the search often misses such forms. The values aren't compared with those of the two as separate defects, which may cost less.", "Only the nearest neighbours are listed, so longer bonds may be left out.", "Every value leaves out spin–orbit coupling, which in r²SCAN narrows the host's gap by 0.10 eV (10%).", "The host was relaxed with its symmetry kept. On a coarser k-mesh that both codes took, VASP's gap with the supercell's PAW files differs from our DFT code's in HSE06 by −0.015 eV (−1.0%), and in DD-RSH-CAM by −0.066 eV (−3.8%). The conduction-band bottom is set by our DFT code's gap, so depths below it from VASP's cells would change by as much against VASP's own.", "DD-RSH-CAM's share of exact exchange comes from the electronic permittivity in r²SCAN, and wasn't made self-consistent. Fitted to the screening in the random-phase approximation on r²SCAN's bands, its inverse range is 1.20 Å⁻¹.", "The search can still miss a lower structure. In 91 settled defects of a random sample, twelve further random starting structures at each charge that they held lowered the least energy at some Fermi level by over 0.1 eV in 11, in r²SCAN's first supercell. The median of those falls was 0.4 eV (17% of the gap), and the largest 1.9 eV. Counting unstable charges too, 27 of 424 states fell by over 0.1 eV. This record's search had one more round than was tested there, and how often that still misses a structure wasn't measured.", "At a charge of +1 and 0, the search's last stage replaced its earlier state, for a gain of under 0.5 eV. That earlier state could still be the lower in a larger supercell or a hybrid.", "To scale any error here, 0.1 eV is 6.7% of this crystal's gap in HSE06. The tests and other runs of ours that the methods' notes cite mostly used earlier builds of the programs."], "on r²SCAN": ["Aligned by the mean electrostatic potential, HSE06's valence-band top lies 0.17 eV below r²SCAN's, and its conduction-band bottom 0.25 eV above r²SCAN's, whose gap is 1.06 eV with the supercell's settings. Unless it is said below, a deep level stays put while those edges move, so its depth changes by that edge's shift.", "With r²SCAN, VASP also relaxed the states that are stable or nearly so in a larger supercell, of 128 atoms whose images lie 16.0 Å apart, and corrected them likewise. That changed their energies by +0.08 eV at +1, +0.04 eV at 0, −0.27 eV at 0 with the hole trapped and +0.06 eV at −1. In that cell they and the perfect crystal were last relaxed with four k-points in place of one, which by itself changed their energies by up to 0.12 eV, except that a state with a trapped or a widely spread carrier kept one, and takes that change from a state without it. The results include those changes, while the structures and the relaxation that follows a capture are the first cell's. Any other charge takes the change of the nearest one that was repeated without a trapped carrier. Counting from the valence-band top, the first cell alone gave (+1/0) at 0.10 eV; (0/−1) at 0.71 eV.", "The level (+1/0) isn't settled, since if the localised hole comes out too deep, it comes out too near the valence band. The crossing (+1/−1) doesn't depend on that, and lies 0.39 eV above the valence-band top. At the level (0/−1) the hole is localised on and around one N (one with 1 Al and 1 Ga neighbours), though it is at the point of spreading. Its energy is taken from the orbital that it empties, in the distorted cell with that orbital filled, since r²SCAN would spread it out, and moves with the valence-band top from r²SCAN to HSE06.", "At a charge of −1, it has 1 Al at 1.83 Å, 1 Ga at 1.86 Å and 1 As at 1.87 Å, and one As atom has moved 0.7 Å away from it. At a charge of +1, it has 1 As at 1.78 Å, 1 Al at 1.83 Å and 1 Ga at 1.96 Å, and one As atom has moved 0.7 Å away from it. At a charge of 0 the defect has the localised hole. 31% of its orbital is on one N, with 20% on one As and 9% on one Ga nearby. The N's bond to Al, of 1.83 Å, lengthens by 0.10 Å, and its bond to Ga, of 1.86 Å, lengthens by 0.07 Å.", "At a charge of −3 it or the atoms near it can rearrange, but the best such structure that was found misses being stable by 0.60 eV where it comes nearest: it has 1 Al at 1.88 Å and 3 Ga at 2.00 Å.", "These energies put the crystal 2 meV per atom above its competing phases of other formulas, which is within the functional's error, so it is taken as level with them, which narrows the chemical potentials' range or fixes them. From its element at 0 K, whatever else that would form, it costs 2.01 eV less.", "The following capture's numbers are only for information, and aren't settled, since the carrier is loosely trapped, and in an earlier test in GaN such a one's emission came out 0.8 eV too low, or 23% of its gap. At a charge of 0 the defect can capture an electron from the conduction-band bottom, which frees 0.72 eV. The atoms then move, by 1.8 amu^½ Å in mass-weighted distance, and give 0.25 eV to phonons, so the emission peaks at 0.46 eV. Of that relaxation, 0.03 eV is the correction for the cell's size, mostly for the ions' polarisation beyond it. The motion and its forces are only those within the cell. By the forces that set off that motion, the phonons' mean energy is 41 meV, and so the Huang–Rhys factor is 6.2. That makes the band 0.24 eV wide at half its height in the cold, and 0.30 eV at 300 K. The two states' parabolas cross 0.21 eV up, which is the classical barrier to capture without light. Any error in HSE06's gap passes into these energies.", "These numbers aren't settled, and are only for information. Counted from the valence-band top, the runs put the level (+1/0) at 0.02 eV.", "With the Fermi level at the valence-band top, the formation energy is 5.64 eV at a charge of +3 and 7.69 eV at −2. By these runs those charges are never stable, and in a larger cell the defect may not keep them.", "N₂ is taken as no richer than at 1000 K and 1 bar, and all else is at 0 K.", "At a charge of +2, where it isn't stable, the last carriers may be the band's own, which only so small a cell holds near the defect. In GaN, two holes that spread as far over their neighbours as this one still came out about 0.2 eV too deep, or 6% of its gap, in the larger supercell.", "The chemical potentials rest on energies at 0 K in r²SCAN, by our DFT code, of the elements, the host and any competing phases, each relaxed within its symmetry and searched for lower magnetic states in small cells. Those phases were picked from lists of known and predicted crystals by earlier calculations and learned potentials' estimates, so one may have been missed. Unmeasured cells that seem to be only the host with a little of the guest weren't counted."], "on HSE06": ["Our DFT code then relaxed the perfect cell and nine of the defect's structures in HSE06, on the same lattice. The perfect cell's atoms hardly moved. The valence-band top and the gap of 1.48 eV are HSE06's by our DFT code for the crystal's own cell, whose atoms were relaxed likewise, but on a k-mesh and with its symmetry kept. That hardly changed the gap.", "At each structure's end our DFT code searched for a lower electronic state, with the net spin free. The atoms were held in that search, so it can miss a state that is lower only once they have moved. For the states that count it found none more than 0.03 eV lower.", "With r²SCAN, VASP also relaxed the states that are stable or nearly so in a larger supercell, of 128 atoms whose images lie 16.0 Å apart, and corrected them likewise. That changed their energies by +0.08 eV at +1, −0.27 eV at 0 and +0.06 eV at −1. In that cell they and the perfect crystal were last relaxed with four k-points in place of one, which by itself changed their energies by up to 0.12 eV, except that a state with a trapped or a widely spread carrier kept one, and takes that change from a state without it. HSE06 wasn't run in that cell, and its energies at those charges are given the same changes. Any other charge takes the change of the nearest one that was repeated without a trapped carrier. Where its own hole is spread and not trapped, that state takes the change of the one without it.", "As the Fermi level rises through the gap, the defect's charge goes from 0 to −1. (0/−1) lies 1.07 eV above the valence-band top and 0.41 eV below the conduction-band bottom. No positive state was found to be stable in the gap (though the crossing (+1/0) lies only 0.29 eV inside the valence band).", "Counting from the valence-band top, the study from r²SCAN's energies, in the same gap, has (+1/0) unsettled at 0.02 eV; (0/−1) at 0.77 eV. That study's energy at a charge of 0 isn't plain r²SCAN's, whose self-interaction tends to spread a carrier. The trapped hole's energy is taken from its orbital, as calculated in the same structure without that carrier.", "At a charge of −1, it has 1 Al at 1.82 Å, 1 Ga at 1.85 Å and 1 As at 1.87 Å, and one As atom has moved 0.7 Å away from it. At a charge of 0, with one unpaired electron and 53% of the atoms' spin on one As, it has 1 As at 1.81 Å, 1 Al at 1.82 Å and 1 Ga at 1.90 Å, and one As atom has moved 0.7 Å away from it.", "At a charge of −3 it can rearrange, but the best such structure that was found misses being stable by 0.75 eV where it comes nearest: it has 1 Al at 1.87 Å and 3 Ga at 1.99 Å.", "The defect's own relaxation in HSE06 gained 0.01 eV at +3, 0.02 eV at +2, 0.02 eV at +1, 0.02 eV at 0, 0.01 eV at −1, 0.01 eV at −2 and 0.02 eV at −3. With self-interaction taken out, the study in r²SCAN traps a hole 0.77 eV from the valence-band top, at a charge of 0. Methods can differ by half an eV or more on such a carrier, even on one structure.", "At a charge of 0 the defect can capture an electron from the conduction-band bottom, which frees 0.41 eV. The atoms then move, by 3.6 amu^½ Å in mass-weighted distance, and give 0.44 eV to phonons, which is more than that, so it gives off no light. Of that relaxation, 0.03 eV is the correction for the cell's size, mostly for the ions' polarisation beyond it. The motion and its forces are only those within the cell. By the forces that set off that motion, the phonons' mean energy is 34 meV, and so the Huang–Rhys factor is 13. The two states' parabolas cross 0.00 eV up, which is the classical barrier to capture without light. Any error in HSE06's gap passes into these energies. Stiff modes rule the phonons' mean energy, so the Huang–Rhys factor is a lower bound. This hybrid's light, as it's calculated here, wasn't checked against measurement. This capture's relaxation rests on one k-point in the first supercell, and has no usable check on more. ", "The search can miss holes that are trapped on separate anions, and the hybrid was given a further start for them only where its notes say so, on one choice of atoms. So a state with several holes may lie lower than any here, by some tenths of an eV or more, which would move or add levels on the valence band's side."], "on DD-RSH-CAM": ["Our DFT code then relaxed the perfect cell and nine of the defect's structures in DD-RSH-CAM, on the same lattice. The perfect cell's atoms moved by up to 0.01 Å, which gained 0.00 eV, and the defect's structures were given the same moves beforehand. The valence-band top and the gap of 1.71 eV are DD-RSH-CAM's by our DFT code for the crystal's own cell, whose atoms were relaxed likewise, but on a k-mesh and with its symmetry kept. That hardly changed the gap. DD-RSH-CAM's share of exact exchange falls from 100% at short range to 9% at long range, which is the inverse of the crystal's electronic permittivity, and is half way between at 0.4 Å.", "At each structure's end our DFT code searched for a lower electronic state, with the net spin free. The atoms were held in that search, so it can miss a state that is lower only once they have moved. For the states that count it found none more than 0.03 eV lower.", "With r²SCAN, VASP also relaxed the states that are stable or nearly so in a larger supercell, of 128 atoms whose images lie 16.0 Å apart, and corrected them likewise. That changed their energies by +0.08 eV at +1, −0.27 eV at 0 and +0.06 eV at −1. In that cell they and the perfect crystal were last relaxed with four k-points in place of one, which by itself changed their energies by up to 0.12 eV, except that a state with a trapped or a widely spread carrier kept one, and takes that change from a state without it. DD-RSH-CAM wasn't run in that cell, and its energies at those charges are given the same changes. Any other charge takes the change of the nearest one that was repeated without a trapped carrier. Where its own hole is spread and not trapped, that state takes the change of the one without it.", "As the Fermi level rises through the gap, the defect's charge goes from 0 to −1. (0/−1) lies 1.13 eV above the valence-band top and 0.58 eV below the conduction-band bottom. No positive state was found to be stable in the gap (though the crossing (+1/0) lies only 0.22 eV inside the valence band).", "Counting from the valence-band top, the study from r²SCAN's energies, in HSE06's gap of 1.5 eV, has (+1/0) unsettled at 0.02 eV; (0/−1) at 0.77 eV. That puts (0/−1) 0.72 eV below HSE06's conduction-band bottom. That study's energy at a charge of 0 isn't plain r²SCAN's, whose self-interaction tends to spread a carrier. The trapped hole's energy is taken from its orbital, as calculated in the same structure without that carrier.", "At a charge of −1, it has 1 Al at 1.82 Å, 1 Ga at 1.85 Å and 1 As at 1.86 Å, and one As atom has moved 0.7 Å away from it. At a charge of 0, with one unpaired electron and 52% of the atoms' spin on one As, it has 1 As at 1.80 Å, 1 Al at 1.82 Å and 1 Ga at 1.90 Å, and one As atom has moved 0.7 Å away from it.", "At a charge of −3 it can rearrange, but the best such structure that was found misses being stable by 0.29 eV where it comes nearest: it has 1 Al at 1.86 Å and 3 Ga at 1.98 Å.", "The defect's own relaxation in DD-RSH-CAM gained 0.02 eV at +3, 0.03 eV at +2, 0.03 eV at +1, 0.03 eV at 0, 0.02 eV at −1, 0.03 eV at −2 and 0.04 eV at −3. With self-interaction taken out, the study in r²SCAN traps a hole 0.77 eV from the valence-band top, at a charge of 0. Methods can differ by half an eV or more on such a carrier, even on one structure.", "At a charge of 0 the defect can capture an electron from the conduction-band bottom, which frees 0.58 eV. The atoms then move, by 3.7 amu^½ Å in mass-weighted distance, and give 0.42 eV to phonons, so the emission peaks at 0.16 eV. Of that relaxation, 0.02 eV is the correction for the cell's size, mostly for the ions' polarisation beyond it. The motion and its forces are only those within the cell. By the forces that set off that motion, the phonons' mean energy is 34 meV, and so the Huang–Rhys factor is 12. That makes the band 0.28 eV wide at half its height in the cold, and 0.37 eV at 300 K. The two states' parabolas cross 0.01 eV up, which is the classical barrier to capture without light. Any error in DD-RSH-CAM's gap passes into these energies. Stiff modes rule the phonons' mean energy, so the Huang–Rhys factor is a lower bound. By these energies so much of what the capture frees goes to phonons that it would hardly give light, so its peak and width are only for information. This hybrid's light, as it's calculated here, wasn't checked against measurement. This capture's relaxation rests on one k-point in the first supercell, and has no usable check on more. ", "The search can miss holes that are trapped on separate anions, and the hybrid was given a further start for them only where its notes say so, on one choice of atoms. So a state with several holes may lie lower than any here, by some tenths of an eV or more, which would move or add levels on the valence band's side."]}, "run_times": ["HSE06 single point, with a search for lower states, in our DFT code, 2 runs (64 to 65 atoms): 209 to 746 s each on 8 vCPUs (AMD EPYC, Intel Xeon).", "HSE06 relaxation, with a search for lower states, in our DFT code, 11 runs (64 to 65 atoms): 256 to 17,174 s each on 8 vCPUs (AMD EPYC, Intel Xeon).", "HSE06 band edges of the host in our DFT code, 2 runs (16 atoms): 48 to 54 s each on 16 vCPUs (Intel Xeon).", "HSE06 relaxation of the host's own cell in our DFT code (16 atoms): 37 s on 16 vCPUs (Intel Xeon).", "DD-RSH-CAM single point, with a search for lower states, in our DFT code, 2 runs (64 to 65 atoms): 378 to 824 s each on 8 vCPUs (Intel Xeon).", "DD-RSH-CAM relaxation, with a search for lower states, in our DFT code, 11 runs (64 to 65 atoms): 628 to 5,924 s each on 8 vCPUs (AMD EPYC, Intel Xeon).", "DD-RSH-CAM band edges of the host in our DFT code, 2 runs (16 atoms): 48 to 57 s each on 16 vCPUs (AMD EPYC).", "DD-RSH-CAM relaxation of the host's own cell in our DFT code (16 atoms): 61 s on 8 vCPUs (AMD EPYC).", "HSE06 single point of a reference in our DFT code (2 atoms): 8 s on 8 vCPUs (AMD EPYC).", "r²SCAN single point, with a search for lower states, in our DFT code, 4 runs (64 to 65 atoms): 72 to 258 s each on 8 vCPUs (AMD EPYC, Intel Xeon).", "r²SCAN single point of a reference in our DFT code (2 atoms): 3 s on 8 vCPUs (AMD EPYC)."]}